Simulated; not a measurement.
{"material": "amorphous SiO₂/largely crystalline HfO₂ with an oxide layer of 50% Dy and 50% Sm", "family": "dipole layers between amorphous silica and largely crystalline hafnia", "design": {"dopant": "Dy", "codopant": "Sm", "share": 50}, "added_cations_1e14_per_cm2": {"Dy": 3.63, "Sm": 3.63}, "method": "Learned potentials made this structure. NEP89 quenched the two films, and PET-MAD relaxed them, and then, with every mass set to 25 u, melted the middle of the stack at 5000 K, held it at 3200 K for 4.5 ps, cooled it to 1400 K in 9 ps and then to 100 K, and relaxed it. r²SCAN in our DFT code at 500 eV (PAW, Γ point, dipole correction) then relaxed it for up to 12 steps, towards 0.12 eV/Å. Atoms tagged 0 stayed where the potentials put them, and those tagged 2 moved as one body. The undoped stacks' and crystalline oxides' values were calculated beforehand in our DFT code, with the same PAW files. A threshold shift is the vacuum step of a blank, which is the same stack with a layer of HfO₂, less this stack's. The learned potential is poor for open 4f shells, so it melted Y in place of Dy, and only the DFT relaxation tells the two apart. There Dy is trivalent, with its 4f electrons held in the core, so their levels are left out of the gap. The learned potential is poor for open 4f shells, so it melted Y in place of Sm, and only the DFT relaxation tells the two apart. There Sm is trivalent, with its 4f electrons held in the core, so their levels are left out of the gap.", "check_against_measurements": "This method missed its check: for six elements, differences between mean shifts were 0.32 V off, where 0.25 was allowed and predicting no change gives 0.44. That supports a large change's direction, and not its size. The other quantities are unchecked. Measured with Dy alone, in other stacks: about −0.25 V from a 1 nm cap, of which an unknown share reached the interface (Van Elshocht et al., Journal of Vacuum Science and Technology B 27, 209, 2009). No measured shift was compared for Sm.", "limits": "There is no silicon channel, gate metal or fixed charge, and the layer was put at the interface by hand. The potentials have no explicit long-range electrostatics. PET-MAD's energies favour large dipoles more than r²SCAN's do, so it probably exaggerates differences between layers. The slab's free faces can set its gap. The melt's height is fixed by an assumed volume for each oxide, which the added thickness mostly repeats.", "note": "This is one small glass. Its step scatters from glass to glass by 0.6 to 1.2 V, depending on the layer, so only the mean of many is a prediction. A state's shares are as our DFT code divides it among the atoms, and another division would give other shares.", "caution": "Some of these results are doubtful; see the notes after them.", "zero_of_the_shifts": "The blank only adds HfO₂ to HfO₂, which should shift nothing, yet its vacuum step lies 0.26 ± 0.05 V from that of the stack with no layer, for an unknown cause. So the zero of these shifts is unsure by about that much, and those from the blank were mostly more negative than the measured ones.", "threshold_shift_of_all_cells_V": {"mean": -0.524, "standard_error": 0.077, "cells": 128, "mean_from_the_stack_with_no_layer": -0.259}, "r2SCAN": {"vacuum_step_hafnia_less_silica_eV": -1.497, "slab_gap_eV": 3.845, "highest_filled_state_shares": {"O": 0.95, "Si": 0.02, "Hf": 0.0, "Sm": 0.02, "Dy": 0.01}, "lowest_empty_state_shares": {"O": 0.4, "Si": 0.0, "Hf": 0.6, "Sm": 0.0, "Dy": 0.0}, "threshold_shift_V": 0.613, "largest_force_left_eV_per_angstrom": 0.09, "dopants": {"Dy": {"effective_coordination_number": 5.38, "oxygen_bond_angstrom": 2.249, "share_of_its_oxygens_on_Si": 0.2, "share_of_its_oxygens_on_Hf": 0.7}, "Sm": {"effective_coordination_number": 4.91, "oxygen_bond_angstrom": 2.301, "share_of_its_oxygens_on_Si": 0.33, "share_of_its_oxygens_on_Hf": 0.61}}, "Si_O_Si_bridges": 44, "oxygens_on_one_Si": 8, "O_O_bonds": 0}, "structure_from_the_learned_potentials": {"cell_angstrom": [10.5, 10.5, 29.0], "elements": "O Si O O O O Si O O O Si O O Si O O Si Si Si O O Si O O O Si Si O Si O O O Si O O Si Si O O Si O Si O Si O O O O Si Si O O Si O O Si O O Si O O O O O O O Si O O O Si O O O Hf O O O O O Hf O O Hf O O Hf O O O Hf O O O Hf O O O Hf O Hf O O O O O O O O O O O Hf O O Hf Hf Hf O O Hf O O Hf Hf Hf Hf Hf Hf Hf O O O Hf Hf Hf O O O O O O Hf O Sm Sm O O O O Dy Dy Dy O O O Dy O O O O Sm O Sm", "tags": "01001000101100110111010010110011010010011000100000010010000101110110111111221222111211221221211221211122211212222211212222212122211111112111121211111111111111111111", "positions_angstrom": [[7.891, 5.193, 6.419], [8.542, 2.012, 11.385], [6.822, 0.282, 8.149], [1.609, 0.13, 8.1], [1.73, 2.315, 10.271], [0.536, 1.276, 5.978], [8.693, 3.921, 7.083], [8.406, 7.182, 8.12], [3.672, 8.973, 11.796], [0.491, 7.145, 8.013], [8.77, 4.846, 10.139], [7.815, 1.779, 9.959], [2.058, 3.404, 5.469], [9.74, 7.282, 9.059], [9.85, 6.07, 10.122], [6.756, 8.41, 9.917], [4.563, 2.6, 8.358], [2.277, 8.504, 11.142], [0.39, 6.994, 13.152], [7.322, 5.576, 10.352], [5.439, 8.671, 7.852], [10.248, 10.169, 10.435], [3.94, 5.146, 5.331], [1.858, 6.798, 5.74], [2.718, 4.958, 9.75], [4.308, 0.776, 6.029], [6.402, 6.956, 10.57], [1.263, 9.791, 10.911], [6.03, 9.64, 9.003], [7.02, 7.79, 5.946], [6.194, 9.87, 12.473], [4.135, 0.936, 12.47], [7.302, 1.797, 8.415], [9.687, 8.76, 9.811], [4.41, 7.724, 5.585], [0.564, 7.515, 6.416], [7.846, 6.872, 13.281], [9.622, 7.086, 5.789], [4.414, 2.258, 5.28], [2.874, 3.505, 10.549], [7.786, 2.079, 12.809], [1.221, 1.483, 8.902], [6.127, 2.892, 8.456], [3.434, 6.524, 6.066], [0.712, 5.47, 13.607], [3.928, 3.719, 7.403], [5.436, 10.142, 5.672], [4.317, 1.161, 7.621], [8.194, 6.815, 6.54], [3.628, 3.622, 5.814], [8.135, 2.38, 7.131], [1.464, 7.451, 12.054], [0.884, 2.815, 6.398], [3.536, 6.479, 7.676], [10.263, 0.923, 9.372], [1.424, 10.497, 6.478], [8.848, 4.271, 8.644], [2.868, 0.084, 5.741], [5.616, 8.594, 6.236], [9.112, 3.609, 11.181], [0.703, 9.109, 6.159], [6.614, 7.092, 12.2], [3.256, 3.878, 12.066], [5.077, 10.373, 10.08], [10.112, 3.799, 6.31], [4.137, 2.741, 9.879], [3.449, 6.357, 9.309], [1.507, 2.741, 7.915], [4.923, 6.449, 10.077], [9.369, 0.493, 11.61], [4.806, 10.191, 11.719], [2.618, 7.674, 9.786], [1.455, 3.488, 18.393], [2.739, 6.065, 20.088], [9.761, 0.582, 22.19], [8.014, 9.965, 21.903], [6.687, 3.075, 18.732], [6.262, 9.643, 23.715], [8.012, 7.242, 21.711], [8.009, 1.992, 21.704], [4.466, 6.472, 15.875], [2.314, 0.661, 15.644], [4.362, 8.477, 16.419], [4.511, 8.496, 23.292], [6.236, 0.861, 20.133], [9.596, 3.134, 19.503], [1.01, 8.498, 23.296], [1.01, 4.719, 21.906], [9.599, 10.478, 15.535], [4.51, 9.966, 21.9], [8.01, 3.243, 23.29], [1.063, 6.153, 18.094], [8.012, 4.717, 21.904], [9.627, 5.972, 15.979], [6.079, 4.906, 18.282], [2.762, 1.951, 23.659], [2.766, 7.202, 23.668], [4.432, 6.303, 18.108], [6.261, 5.831, 22.194], [2.736, 1.159, 20.0], [9.661, 9.957, 18.236], [7.914, 5.769, 18.249], [4.509, 4.718, 21.904], [6.258, 7.203, 23.663], [6.26, 1.951, 23.657], [4.497, 0.544, 17.891], [6.173, 6.048, 20.082], [4.507, 7.243, 21.708], [2.91, 5.243, 16.23], [4.509, 1.992, 21.704], [9.757, 1.95, 23.662], [1.01, 9.967, 21.903], [2.76, 0.582, 22.188], [1.008, 7.245, 21.713], [9.788, 6.102, 20.064], [8.001, 1.888, 19.577], [8.012, 8.495, 23.294], [0.402, 1.463, 15.81], [2.76, 9.644, 23.716], [1.007, 1.994, 21.706], [4.509, 3.243, 23.289], [9.762, 9.642, 23.719], [9.758, 7.2, 23.672], [8.004, 7.316, 19.493], [9.76, 5.833, 22.197], [0.856, 2.009, 19.561], [1.009, 3.245, 23.292], [6.263, 0.58, 22.188], [2.76, 5.833, 22.196], [0.948, 7.421, 19.583], [5.967, 5.299, 16.334], [9.72, 8.573, 19.701], [2.751, 8.565, 19.273], [4.478, 7.552, 19.675], [2.732, 4.992, 18.247], [4.588, 1.814, 19.427], [6.26, 4.391, 23.717], [8.009, 0.588, 18.051], [0.446, 8.024, 14.391], [9.787, 0.654, 20.043], [9.333, 6.958, 12.587], [9.76, 4.39, 23.72], [9.645, 7.924, 15.878], [2.759, 4.391, 23.719], [5.566, 4.356, 13.19], [2.512, 4.245, 14.111], [7.954, 8.042, 14.45], [6.252, 0.266, 15.308], [0.538, 8.675, 17.324], [9.718, 3.08, 16.393], [6.284, 9.805, 17.265], [4.289, 1.022, 14.575], [9.547, 4.278, 14.54], [7.611, 5.317, 13.762], [4.486, 3.119, 14.486], [0.815, 2.802, 14.356], [9.869, 4.717, 17.97], [4.321, 5.88, 13.987], [4.254, 3.706, 18.782], [8.319, 8.477, 17.496], [6.194, 8.472, 19.208], [7.734, 10.427, 13.814], [0.72, 0.832, 17.864], [2.677, 9.749, 17.292]]}, "structure_after_r2SCAN": {"cell_angstrom": [10.5, 10.5, 29.0], "elements": "O Si O O O O Si O O O Si O O Si O O Si Si Si O O Si O O O Si Si O Si O O O Si O O Si Si O O Si O Si O Si O O O O Si Si O O Si O O Si O O Si O O O O O O O Si O O O Si O O O Hf O O O O O Hf O O Hf O O Hf O O O Hf O O O Hf O O O Hf O Hf O O O O O O O O O O O Hf O O Hf Hf Hf O O Hf O O Hf Hf Hf Hf Hf Hf Hf O O O Hf Hf Hf O O O O O O Hf O Sm Sm O O O O Dy Dy Dy O O O Dy O O O O Sm O Sm", "tags": "01001000101100110111010010110011010010011000100000010010000101110110111111221222111211221221211221211122211212222211212222212122211111112111121211111111111111111111", "positions_angstrom": [[7.891, 5.193, 6.419], [8.533, 2.035, 11.379], [6.822, 0.282, 8.149], [1.609, 0.13, 8.1], [1.689, 2.286, 10.272], [0.536, 1.276, 5.978], [8.693, 3.921, 7.083], [8.406, 7.182, 8.12], [3.518, 8.936, 11.8], [0.491, 7.145, 8.013], [8.732, 4.879, 10.122], [7.776, 1.802, 9.973], [2.058, 3.404, 5.469], [9.74, 7.282, 9.059], [9.847, 6.071, 10.126], [6.74, 8.403, 9.888], [4.563, 2.6, 8.358], [2.12, 8.473, 11.15], [-0.011, 6.985, 13.018], [7.297, 5.631, 10.3], [5.439, 8.671, 7.852], [10.2, 10.195, 10.387], [3.94, 5.146, 5.331], [1.858, 6.798, 5.74], [2.625, 4.927, 9.672], [4.308, 0.776, 6.029], [6.292, 6.946, 10.474], [1.213, 9.824, 10.862], [6.03, 9.64, 9.003], [7.02, 7.79, 5.946], [6.065, 9.777, 12.278], [4.016, 0.905, 12.407], [7.302, 1.797, 8.415], [9.656, 8.772, 9.781], [4.41, 7.724, 5.585], [0.564, 7.515, 6.416], [7.503, 6.887, 13.127], [9.622, 7.086, 5.789], [4.414, 2.258, 5.28], [2.807, 3.496, 10.474], [7.83, 2.146, 12.84], [1.221, 1.483, 8.902], [6.127, 2.892, 8.456], [3.434, 6.524, 6.066], [0.151, 5.398, 13.306], [3.928, 3.719, 7.403], [5.436, 10.142, 5.672], [4.317, 1.161, 7.621], [8.194, 6.815, 6.54], [3.628, 3.622, 5.814], [8.135, 2.38, 7.131], [1.17, 7.53, 12.062], [0.884, 2.815, 6.398], [3.536, 6.479, 7.676], [10.231, 0.942, 9.313], [1.424, 10.497, 6.478], [8.848, 4.271, 8.644], [2.868, 0.084, 5.741], [5.616, 8.594, 6.236], [9.059, 3.649, 11.187], [0.703, 9.109, 6.159], [6.249, 7.084, 12.101], [3.109, 3.881, 11.991], [4.954, 10.322, 10.004], [10.112, 3.799, 6.31], [4.098, 2.741, 9.864], [3.355, 6.337, 9.28], [1.507, 2.741, 7.915], [4.846, 6.412, 9.965], [9.336, 0.525, 11.559], [4.65, 10.148, 11.639], [2.49, 7.597, 9.833], [0.758, 3.38, 18.076], [2.021, 5.939, 19.781], [9.021, 0.482, 21.882], [7.274, 9.865, 21.595], [5.987, 2.999, 18.384], [5.522, 9.543, 23.407], [7.272, 7.142, 21.403], [7.269, 1.892, 21.395], [3.73, 6.514, 15.641], [1.76, 0.7, 15.447], [3.74, 8.49, 16.222], [3.771, 8.396, 22.984], [5.514, 0.786, 19.825], [8.876, 3.037, 19.196], [0.27, 8.398, 22.988], [0.27, 4.619, 21.597], [9.13, 10.3, 15.499], [3.77, 9.866, 21.592], [7.27, 3.143, 22.981], [0.32, 6.028, 17.808], [7.271, 4.617, 21.595], [9.032, 5.772, 15.691], [5.376, 4.829, 17.916], [2.022, 1.85, 23.351], [2.025, 7.102, 23.36], [3.728, 6.217, 17.8], [5.521, 5.731, 21.886], [2.033, 1.048, 19.649], [8.974, 9.883, 17.973], [7.203, 5.673, 17.918], [3.768, 4.618, 21.596], [5.518, 7.103, 23.355], [5.52, 1.851, 23.349], [3.902, 0.557, 17.564], [5.443, 5.91, 19.759], [3.767, 7.143, 21.4], [2.197, 5.232, 15.962], [3.768, 1.892, 21.395], [9.017, 1.849, 23.354], [0.27, 9.867, 21.594], [2.02, 0.482, 21.88], [0.267, 7.145, 21.405], [9.053, 6.005, 19.749], [7.271, 1.81, 19.27], [7.272, 8.395, 22.986], [-0.154, 1.387, 15.581], [2.019, 9.544, 23.408], [0.267, 1.894, 21.398], [3.769, 3.143, 22.981], [9.022, 9.542, 23.411], [9.018, 7.1, 23.363], [7.314, 7.211, 19.199], [9.02, 5.733, 21.889], [0.134, 1.943, 19.279], [0.269, 3.145, 22.983], [5.522, 0.48, 21.88], [2.019, 5.733, 21.888], [0.212, 7.35, 19.263], [5.261, 5.304, 15.941], [8.976, 8.501, 19.479], [2.072, 8.456, 19.113], [3.787, 7.428, 19.395], [2.008, 4.911, 17.959], [3.888, 1.771, 19.128], [5.52, 4.291, 23.409], [7.323, 0.509, 17.76], [0.028, 7.859, 14.38], [9.066, 0.578, 19.747], [8.955, 7.142, 12.403], [9.02, 4.29, 23.411], [9.119, 7.691, 15.766], [2.019, 4.291, 23.411], [5.101, 4.471, 13.259], [1.947, 4.113, 13.915], [7.549, 7.965, 14.364], [5.745, 0.205, 15.146], [-0.081, 8.512, 17.303], [9.119, 2.95, 16.074], [5.632, 9.697, 17.063], [3.811, 0.994, 14.522], [9.014, 4.059, 14.144], [7.282, 5.322, 13.528], [3.964, 3.082, 14.508], [0.232, 2.616, 14.022], [9.152, 4.594, 17.648], [3.639, 5.985, 13.766], [3.556, 3.642, 18.461], [7.668, 8.352, 17.263], [5.495, 8.373, 18.964], [7.417, 10.432, 13.784], [0.056, 0.741, 17.626], [2.018, 9.756, 17.17]]}, "notes_on_the_results": {"known_limit": "Where our DFT code holds a lanthanide's 4f shell in the core, it uses pslibrary's PAW files with an added f projector. That projector was set by agreement with VASP, so a repeat in VASP isn't wholly independent. "}, "run_times": ["melt and quench of 2 cells with the learned potential PET-MAD, 64 runs (164 atoms): 3,714 to 6,602 s each on 4 vCPUs (AMD EPYC).", "r²SCAN relaxation in our DFT code, 128 runs (164 atoms): 125 to 1,239 s each on 16 vCPUs (AMD EPYC, Intel Xeon).", "HSE06 single point in our DFT code, 4 runs (164 atoms): 522 to 854 s each on 16 vCPUs (AMD EPYC, Intel Xeon)."]}